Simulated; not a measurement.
{"material": "amorphous Nb₂O₅ on InAs", "family": "amorphous insulators on silicon, germanium and other cubic channels", "design": {"channel": "InAs", "host": "Nb", "guest": null, "share": 0.2, "nitrogen": 0}, "what": "one periodic stack of amorphous Nb₂O₅ and InAs(001), with two interfaces", "formula": "In48Nb42As40O117", "method": "A stack is periodic, with two abrupt interfaces on InAs(001), and has no native oxide, interlayer, hydrogen or fixed charge. Both of the channel's faces end in In. The insulator has just enough extra anions to take the electrons of the faces' cut bonds. The insulator was melted and quenched between the faces by the learned potential PET-MAD, with every mass set to 25 u, under restraints that keep the channel whole, its back bonds free of anions, the anions apart and the film unpolarised. Then r²SCAN relaxed it for up to about eight steps at one k-point, with the channel's inner planes held, and lined up the two sides by the potentials at their atoms. The insulator's edges are medians over 6 cells of the glass alone, which PET-MAD quenched and r²SCAN relaxed. They are from PBE0 with 1/ε∞ of exact exchange, in one snapshot of PET-MAD's zero-point and 300 K vibrations. The channel's edges are HSE06's at r²SCAN's lattice, with the valence edge raised as spin–orbit coupling raises r²SCAN's. The code is our DFT code, but for the channel's lattice and spin–orbit shift and the glass's ε∞, which are VASP's.", "check_against_measurements": {"summary": "This method failed its check, against internal photoemission from one group on 12 channels and photoemission from seven groups on silicon. Between channels, a change in the insulator's conduction edge over the channel's valence edge was 0.68 eV off (root mean square), where 0.5 was allowed and predicting no change gives 0.70. A change of insulator was 0.69 eV off for electrons, against 0.64, and 0.87 for holes, against 0.92. Without silica, both were about twice as far off as predicting no change. Against internal photoemission, the conduction edges of insulators other than silica lay 0.5 eV too low on silicon, on average, and 0.5 eV too high on germanium. Barriers for holes were 0.7 eV too high on average, and Al₂O₃'s and HfO₂'s on silicon 0.9 to 2.3 eV too high. Nine of the alloy channels weren't compared, SiGe among them. The channel's gap, which the barrier for electrons subtracts, is unchecked, as are the density, the permittivity and the bonds.", "properties": {}}, "caveats": ["The potential feels no long-range field, and it sets where the ions near the interface end up, and so the interface's dipole. Melting eight pairs again in r²SCAN moved their mean barriers by up to 0.7 eV, and the standard errors leave that out.", "A stack has a gap if r²SCAN gives it over 0.3 eV at its one k-point. The others are averaged in, and the mean is unsound if they are the majority.", "By our own rule, a cell is partly crystallised if its cations' strongest Bragg peak is over half a perfect crystal's. Glassy ones have 0.15 to 0.4 of it, and some lie between.", "The hybrid's gaps of these glasses can miss those of real films by about 2 eV either way. Silica's is 9.9 eV against a measured 8.9 (Afanas'ev and Stesmans, 2000)."], "this_stack": {"electron_barrier_ev": 2.128, "hole_barrier_ev": 2.904, "r2scan_gap_at_one_k_point_ev": 1.229}, "mean_of_all_stacks": {"electron_barrier_ev": 1.996, "hole_barrier_ev": 3.036, "percent_with_a_gap": 100.0}, "partly_crystallised": false, "strongest_bragg_peak_of_the_cations": 0.238, "mean_atom_of_the_channel_faces": {"bonds_to_insulator_anions": 2.75, "bonds_to_insulator_cations": 0.125, "bonds_along_the_face": 0.0, "share_with_under_four_bonds": 0.0}, "largest_force_left_ev_angstrom": 0.38, "quench_ps": 13.8, "structure_from_learned_potential": {"lattice_angstrom": [[12.219, 0.0, 0.0], [0.0, 12.219, 0.0], [0.0, 0.0, 38.936]], "sites_fractional": [["In", 0.9798, 0.9874, 0.3862], ["In", 0.2853, 0.2594, 0.3905], ["In", 0.9919, 0.5102, 0.3864], ["In", 0.2335, 0.7097, 0.397], ["In", 0.5659, 0.0265, 0.4007], ["In", 0.77, 0.2527, 0.3924], ["In", 0.5123, 0.4954, 0.3859], ["In", 0.7495, 0.7428, 0.3797], ["As", 0.1322, 0.3739, 0.3564], ["As", 0.3982, 0.1195, 0.355], ["As", 0.141, 0.8777, 0.3574], ["As", 0.376, 0.6256, 0.3531], ["As", 0.6321, 0.3631, 0.3509], ["As", 0.8776, 0.1304, 0.3495], ["As", 0.62, 0.885, 0.3518], ["As", 0.8798, 0.6247, 0.3439], ["In", 0.008, 0.2574, 0.3134], ["In", 0.2589, 0.0069, 0.3157], ["In", 0.0135, 0.762, 0.3137], ["In", 0.2489, 0.4994, 0.3139], ["In", 0.4988, 0.2481, 0.3126], ["In", 0.7498, 0.0011, 0.3123], ["In", 0.4975, 0.7537, 0.3135], ["In", 0.7456, 0.4946, 0.3121], ["As", 0.125, 0.125, 0.2746], ["As", 0.375, 0.375, 0.2746], ["As", 0.125, 0.625, 0.2746], ["As", 0.375, 0.875, 0.2746], ["As", 0.625, 0.125, 0.2746], ["As", 0.875, 0.375, 0.2746], ["As", 0.625, 0.625, 0.2746], ["As", 0.875, 0.875, 0.2746], ["In", 0.0, 0.0, 0.2354], ["In", 0.25, 0.25, 0.2354], ["In", 0.0, 0.5, 0.2354], ["In", 0.25, 0.75, 0.2354], ["In", 0.5, 0.0, 0.2354], ["In", 0.75, 0.25, 0.2354], ["In", 0.5, 0.5, 0.2354], ["In", 0.75, 0.75, 0.2354], ["As", 0.125, 0.375, 0.1961], ["As", 0.375, 0.125, 0.1961], ["As", 0.125, 0.875, 0.1961], ["As", 0.375, 0.625, 0.1961], ["As", 0.625, 0.375, 0.1961], ["As", 0.875, 0.125, 0.1961], ["As", 0.625, 0.875, 0.1961], ["As", 0.875, 0.625, 0.1961], ["In", 0.0, 0.25, 0.1569], ["In", 0.25, 0.0, 0.1569], ["In", 0.0, 0.75, 0.1569], ["In", 0.25, 0.5, 0.1569], ["In", 0.5, 0.25, 0.1569], ["In", 0.75, 0.0, 0.1569], ["In", 0.5, 0.75, 0.1569], ["In", 0.75, 0.5, 0.1569], ["As", 0.125, 0.125, 0.1177], ["As", 0.375, 0.375, 0.1177], ["As", 0.125, 0.625, 0.1177], ["As", 0.375, 0.875, 0.1177], ["As", 0.625, 0.125, 0.1177], ["As", 0.875, 0.375, 0.1177], ["As", 0.625, 0.625, 0.1177], ["As", 0.875, 0.875, 0.1177], ["In", 0.9943, 0.0032, 0.0802], ["In", 0.2354, 0.2658, 0.0793], ["In", 0.9981, 0.5025, 0.0773], ["In", 0.2549, 0.7424, 0.0801], ["In", 0.4993, 0.0067, 0.0779], ["In", 0.7433, 0.2512, 0.0768], ["In", 0.5031, 0.4981, 0.0775], ["In", 0.7535, 0.7431, 0.0774], ["As", 0.1331, 0.3976, 0.0357], ["As", 0.368, 0.1444, 0.0435], ["As", 0.1155, 0.8613, 0.0458], ["As", 0.3849, 0.6344, 0.0377], ["As", 0.6114, 0.3704, 0.0346], ["As", 0.8773, 0.1269, 0.0399], ["As", 0.6287, 0.8786, 0.0384], ["As", 0.8876, 0.6343, 0.0356], ["In", 0.0174, 0.2495, 0.0019], ["In", 0.2415, 0.0019, 0.0166], ["In", 0.0298, 0.7681, 0.9907], ["In", 0.2702, 0.5413, 0.9892], ["In", 0.4563, 0.2676, 0.9939], ["In", 0.7794, 0.9778, 0.0004], ["In", 0.4719, 0.7984, 0.9998], ["In", 0.773, 0.4805, 0.0055], ["O", 0.8572, 0.6264, 0.7076], ["O", 0.5194, 0.7129, 0.7742], ["O", 0.3091, 0.9614, 0.4864], ["O", 0.7437, 0.7423, 0.437], ["Nb", 0.9821, 0.3518, 0.7802], ["Nb", 0.2658, 0.8224, 0.9458], ["O", 0.0877, 0.6244, 0.8827], ["O", 0.6149, 0.4841, 0.8768], ["Nb", 0.4436, 0.6402, 0.9174], ["O", 0.0779, 0.6537, 0.4059], ["O", 0.6344, 0.1822, 0.4198], ["O", 0.4951, 0.2579, 0.9404], ["O", 0.7053, 0.5724, 0.7587], ["O", 0.1129, 0.2595, 0.95], ["O", 0.9057, 0.4786, 0.7703], ["Nb", 0.8897, 0.1094, 0.4827], ["O", 0.0673, 0.0328, 0.9101], ["O", 0.922, 0.7157, 0.6439], ["Nb", 0.2118, 0.3599, 0.9374], ["O", 0.248, 0.3738, 0.471], ["O", 0.6898, 0.9691, 0.9546], ["O", 0.8627, 0.8671, 0.3971], ["O", 0.5599, 0.5001, 0.8097], ["Nb", 0.1972, 0.0408, 0.8802], ["O", 0.889, 0.3894, 0.5006], ["Nb", 0.9396, 0.3122, 0.5521], ["O", 0.6077, 0.5261, 0.534], ["Nb", 0.2798, 0.8113, 0.4902], ["O", 0.0095, 0.6646, 0.7617], ["O", 0.3099, 0.3606, 0.976], ["Nb", 0.8152, 0.8961, 0.4448], ["O", 0.9897, 0.9125, 0.5982], ["O", 0.8972, 0.1834, 0.5269], ["O", 0.9254, 0.1432, 0.958], ["O", 0.1132, 0.0831, 0.9898], ["O", 0.9888, 0.6563, 0.9529], ["O", 0.4074, 0.509, 0.4988], ["O", 0.0472, 0.312, 0.734], ["O", 0.2759, 0.58, 0.4354], ["O", 0.7407, 0.3856, 0.9196], ["O", 0.7726, 0.2943, 0.6343], ["O", 0.6007, 0.6827, 0.4867], ["Nb", 0.3396, 0.5423, 0.7195], ["O", 0.7194, 0.1931, 0.9443], ["Nb", 0.1518, 0.2517, 0.4881], ["O", 0.6564, 0.3425, 0.4925], ["O", 0.18, 0.7688, 0.4539], ["O", 0.2247, 0.5538, 0.8253], ["O", 0.7473, 0.5062, 0.4638], ["O", 0.5259, 0.0835, 0.904], ["O", 0.106, 0.6824, 0.5735], ["O", 0.9082, 0.2237, 0.7703], ["Nb", 0.8414, 0.2895, 0.9399], ["O", 0.0482, 0.3262, 0.4506], ["O", 0.5081, 0.298, 0.8631], ["Nb", 0.1081, 0.8894, 0.804], ["O", 0.1839, 0.9831, 0.8371], ["O", 0.4032, 0.5694, 0.8706], ["O", 0.7881, 0.9823, 0.8064], ["Nb", 0.0273, 0.2938, 0.8703], ["O", 0.8559, 0.9606, 0.4897], ["O", 0.2572, 0.9245, 0.907], ["O", 0.8268, 0.2365, 0.4525], ["O", 0.9606, 0.2704, 0.5969], ["O", 0.104, 0.4048, 0.8921], ["O", 0.3859, 0.3823, 0.4121], ["Nb", 0.4928, 0.6186, 0.5167], ["Nb", 0.2111, 0.6644, 0.656], ["O", 0.9045, 0.4636, 0.6543], ["O", 0.1542, 0.7876, 0.634], ["Nb", 0.2679, 0.4496, 0.791], ["O", 0.532, 0.1038, 0.9861], ["O", 0.3625, 0.3888, 0.822], ["O", 0.409, 0.5393, 0.9482], ["O", 0.0836, 0.0961, 0.7188], ["Nb", 0.7167, 0.54, 0.9141], ["Nb", 0.3574, 0.097, 0.4652], ["O", 0.4009, 0.7313, 0.4847], ["O", 0.3369, 0.9056, 0.9825], ["O", 0.788, 0.3722, 0.5556], ["Nb", 0.7407, 0.4582, 0.5197], ["O", 0.9877, 0.4694, 0.5619], ["O", 0.2404, 0.7775, 0.5335], ["Nb", 0.133, 0.6989, 0.7386], ["Nb", 0.6388, 0.2106, 0.4704], ["O", 0.3152, 0.318, 0.9042], ["O", 0.0955, 0.5761, 0.6423], ["O", 0.9607, 0.3427, 0.8301], ["O", 0.0944, 0.3243, 0.6635], ["O", 0.6459, 0.6098, 0.3963], ["O", 0.4325, 0.7681, 0.9474], ["O", 0.1234, 0.8831, 0.9573], ["Nb", 0.0073, 0.5501, 0.9213], ["O", 0.9634, 0.5384, 0.4441], ["O", 0.3065, 0.6399, 0.6182], ["O", 0.0557, 0.6346, 0.5029], ["Nb", 0.0403, 0.6754, 0.4561], ["Nb", 0.9748, 0.6091, 0.5458], ["O", 0.6828, 0.9571, 0.4361], ["O", 0.1211, 0.1809, 0.8634], ["O", 0.2281, 0.5902, 0.7569], ["Nb", 0.4955, 0.4544, 0.849], ["O", 0.945, 0.424, 0.9372], ["O", 0.4306, 0.019, 0.4317], ["O", 0.856, 0.5799, 0.8992], ["O", 0.8667, 0.3896, 0.4047], ["Nb", 0.267, 0.6548, 0.57], ["O", 0.1369, 0.3691, 0.7926], ["O", 0.2566, 0.1723, 0.4372], ["O", 0.8337, 0.5819, 0.5241], ["O", 0.2533, 0.528, 0.5527], ["Nb", 0.9145, 0.3865, 0.4534], ["O", 0.1583, 0.5056, 0.9466], ["Nb", 0.0126, 0.7784, 0.6075], ["O", 0.4255, 0.6812, 0.5541], ["Nb", 0.3528, 0.469, 0.4531], ["O", 0.0769, 0.7154, 0.6939], ["O", 0.9061, 0.2094, 0.6842], ["O", 0.8707, 0.0131, 0.7374], ["O", 0.978, 0.8258, 0.8121], ["O", 0.2153, 0.7028, 0.9724], ["Nb", 0.6563, 0.6125, 0.4468], ["O", 0.9073, 0.7088, 0.5741], ["O", 0.822, 0.7751, 0.765], ["Nb", 0.44, 0.2188, 0.8973], ["O", 0.7185, 0.5565, 0.9608], ["Nb", 0.606, 0.0913, 0.9457], ["O", 0.5143, 0.5276, 0.4403], ["O", 0.9084, 0.0305, 0.4339], ["O", 0.8555, 0.3329, 0.9872], ["Nb", 0.1383, 0.3901, 0.7018], ["O", 0.0567, 0.5163, 0.7073], ["O", 0.2823, 0.6864, 0.7017], ["O", 0.7146, 0.1128, 0.4938], ["Nb", 0.848, 0.6276, 0.7542], ["O", 0.5948, 0.6521, 0.9117], ["O", 0.1953, 0.7724, 0.8367], ["O", 0.028, 0.0002, 0.784], ["O", 0.4905, 0.5679, 0.7151], ["Nb", 0.9625, 0.5947, 0.6709], ["O", 0.0432, 0.1348, 0.4798], ["O", 0.2671, 0.1695, 0.5037], ["O", 0.1688, 0.8293, 0.7623], ["Nb", 0.2197, 0.6538, 0.8619], ["Nb", 0.9069, 0.305, 0.6451], ["O", 0.4032, 0.5024, 0.7672], ["O", 0.4853, 0.1803, 0.4771], ["Nb", 0.8771, 0.9237, 0.7786], ["O", 0.2955, 0.7116, 0.904], ["O", 0.2668, 0.3972, 0.7365], ["Nb", 0.0213, 0.0237, 0.9561], ["O", 0.9427, 0.7815, 0.4579], ["O", 0.9239, 0.9143, 0.9762], ["O", 0.3267, 0.1194, 0.881], ["Nb", 0.9551, 0.1438, 0.7267], ["Nb", 0.5476, 0.581, 0.7638], ["O", 0.0828, 0.3018, 0.5269], ["O", 0.2681, 0.4907, 0.6792], ["O", 0.9129, 0.2438, 0.8973]]}, "structure_after_r2scan": {"lattice_angstrom": [[12.219, 0.0, 0.0], [0.0, 12.219, 0.0], [0.0, 0.0, 38.936]], "sites_fractional": [["In", 0.9799, 0.9815, 0.3881], ["In", 0.286, 0.2525, 0.393], ["In", 0.992, 0.5011, 0.3887], ["In", 0.2353, 0.705, 0.3997], ["In", 0.575, 0.0184, 0.4032], ["In", 0.7629, 0.2535, 0.3895], ["In", 0.5101, 0.4937, 0.3876], ["In", 0.7503, 0.7371, 0.3813], ["As", 0.1331, 0.3684, 0.358], ["As", 0.3993, 0.1134, 0.3565], ["As", 0.142, 0.8739, 0.3591], ["As", 0.3746, 0.6235, 0.3544], ["As", 0.6278, 0.3646, 0.3503], ["As", 0.8787, 0.1254, 0.3506], ["As", 0.6226, 0.8808, 0.3528], ["As", 0.8825, 0.6191, 0.346], ["In", 0.007, 0.2553, 0.314], ["In", 0.2573, 0.0054, 0.3165], ["In", 0.0123, 0.7602, 0.3148], ["In", 0.2474, 0.4969, 0.3148], ["In", 0.4944, 0.244, 0.3131], ["In", 0.7493, 0.9999, 0.3127], ["In", 0.4961, 0.7519, 0.3142], ["In", 0.7466, 0.4957, 0.3124], ["As", 0.125, 0.125, 0.2746], ["As", 0.375, 0.375, 0.2746], ["As", 0.125, 0.625, 0.2746], ["As", 0.375, 0.875, 0.2746], ["As", 0.625, 0.125, 0.2746], ["As", 0.875, 0.375, 0.2746], ["As", 0.625, 0.625, 0.2746], ["As", 0.875, 0.875, 0.2746], ["In", 0.0, 0.0, 0.2354], ["In", 0.25, 0.25, 0.2354], ["In", 0.0, 0.5, 0.2354], ["In", 0.25, 0.75, 0.2354], ["In", 0.5, 0.0, 0.2354], ["In", 0.75, 0.25, 0.2354], ["In", 0.5, 0.5, 0.2354], ["In", 0.75, 0.75, 0.2354], ["As", 0.125, 0.375, 0.1961], ["As", 0.375, 0.125, 0.1961], ["As", 0.125, 0.875, 0.1961], ["As", 0.375, 0.625, 0.1961], ["As", 0.625, 0.375, 0.1961], ["As", 0.875, 0.125, 0.1961], ["As", 0.625, 0.875, 0.1961], ["As", 0.875, 0.625, 0.1961], ["In", 0.0, 0.25, 0.1569], ["In", 0.25, 0.0, 0.1569], ["In", 0.0, 0.75, 0.1569], ["In", 0.25, 0.5, 0.1569], ["In", 0.5, 0.25, 0.1569], ["In", 0.75, 0.0, 0.1569], ["In", 0.5, 0.75, 0.1569], ["In", 0.75, 0.5, 0.1569], ["As", 0.125, 0.125, 0.1177], ["As", 0.375, 0.375, 0.1177], ["As", 0.125, 0.625, 0.1177], ["As", 0.375, 0.875, 0.1177], ["As", 0.625, 0.125, 0.1177], ["As", 0.875, 0.375, 0.1177], ["As", 0.625, 0.625, 0.1177], ["As", 0.875, 0.875, 0.1177], ["In", 0.9939, 0.0046, 0.0805], ["In", 0.2374, 0.2635, 0.0777], ["In", 0.9986, 0.5029, 0.0767], ["In", 0.2565, 0.7414, 0.0797], ["In", 0.5019, 0.0048, 0.0768], ["In", 0.7373, 0.2562, 0.0777], ["In", 0.4996, 0.5012, 0.0772], ["In", 0.7565, 0.7399, 0.0776], ["As", 0.1331, 0.3976, 0.0347], ["As", 0.3701, 0.1395, 0.0419], ["As", 0.1187, 0.8655, 0.047], ["As", 0.3831, 0.6344, 0.036], ["As", 0.6078, 0.3716, 0.0351], ["As", 0.8675, 0.1261, 0.0422], ["As", 0.635, 0.8751, 0.0384], ["As", 0.8917, 0.6386, 0.0358], ["In", 0.0014, 0.2527, 0.0075], ["In", 0.2431, 0.9984, 0.0128], ["In", 0.0529, 0.7855, 0.9888], ["In", 0.2722, 0.5427, 0.9851], ["In", 0.4577, 0.2647, 0.9937], ["In", 0.7856, 0.9766, 0.0005], ["In", 0.4837, 0.7925, 0.999], ["In", 0.7695, 0.4862, 0.0088], ["O", 0.8559, 0.6034, 0.71], ["O", 0.5048, 0.6942, 0.785], ["O", 0.3206, 0.9508, 0.4879], ["O", 0.7455, 0.7339, 0.439], ["Nb", 0.9804, 0.3345, 0.7813], ["Nb", 0.2877, 0.828, 0.9446], ["O", 0.0939, 0.628, 0.8865], ["O", 0.5574, 0.4985, 0.8959], ["Nb", 0.4546, 0.6343, 0.9138], ["O", 0.0797, 0.6455, 0.4072], ["O", 0.6463, 0.1727, 0.4218], ["O", 0.4986, 0.245, 0.9411], ["O", 0.7038, 0.5695, 0.7673], ["O", 0.1571, 0.2365, 0.9356], ["O", 0.8997, 0.4577, 0.7699], ["Nb", 0.8988, 0.0942, 0.4851], ["O", 0.071, 0.031, 0.9105], ["O", 0.9232, 0.6919, 0.6447], ["Nb", 0.231, 0.3593, 0.9305], ["O", 0.2515, 0.3646, 0.4728], ["O", 0.7017, 0.9697, 0.9543], ["O", 0.8652, 0.8597, 0.3995], ["O", 0.5546, 0.4921, 0.821], ["Nb", 0.1975, 0.045, 0.8807], ["O", 0.8995, 0.3811, 0.5022], ["Nb", 0.9484, 0.3026, 0.5525], ["O", 0.6129, 0.5142, 0.5359], ["Nb", 0.2828, 0.8028, 0.4921], ["O", 0.0116, 0.6388, 0.7647], ["O", 0.3169, 0.3624, 0.9727], ["Nb", 0.819, 0.8834, 0.4474], ["O", 0.98, 0.9038, 0.6024], ["O", 0.9066, 0.1738, 0.5293], ["O", 0.9451, 0.1693, 0.9604], ["O", 0.1169, 0.1048, 0.9944], ["O", 0.9936, 0.6624, 0.9577], ["O", 0.41, 0.4968, 0.501], ["O", 0.0502, 0.2959, 0.7353], ["O", 0.2754, 0.5717, 0.4374], ["O", 0.7449, 0.4019, 0.9184], ["O", 0.7817, 0.2795, 0.6378], ["O", 0.6021, 0.6732, 0.4885], ["Nb", 0.3452, 0.519, 0.7243], ["O", 0.7308, 0.1952, 0.9409], ["Nb", 0.1622, 0.2365, 0.4894], ["O", 0.6671, 0.3283, 0.4943], ["O", 0.1824, 0.7616, 0.4557], ["O", 0.2121, 0.5432, 0.8268], ["O", 0.7495, 0.4985, 0.4663], ["O", 0.5346, 0.0762, 0.9048], ["O", 0.1086, 0.6755, 0.5761], ["O", 0.9135, 0.2034, 0.7725], ["Nb", 0.8428, 0.3045, 0.9387], ["O", 0.055, 0.3054, 0.451], ["O", 0.532, 0.2893, 0.8636], ["Nb", 0.1181, 0.872, 0.8059], ["O", 0.1863, 0.9703, 0.8405], ["O", 0.3799, 0.5669, 0.8705], ["O", 0.8011, 0.9646, 0.8083], ["Nb", 0.035, 0.2916, 0.8694], ["O", 0.862, 0.9449, 0.4921], ["O", 0.2665, 0.9317, 0.9085], ["O", 0.8364, 0.2213, 0.4574], ["O", 0.9683, 0.2619, 0.598], ["O", 0.1242, 0.3988, 0.8873], ["O", 0.3883, 0.3757, 0.4139], ["Nb", 0.4964, 0.6058, 0.5186], ["Nb", 0.209, 0.6621, 0.6573], ["O", 0.9166, 0.4457, 0.6583], ["O", 0.1467, 0.784, 0.6373], ["Nb", 0.2618, 0.4354, 0.7945], ["O", 0.5609, 0.1109, 0.989], ["O", 0.3544, 0.3797, 0.8286], ["O", 0.4127, 0.5513, 0.9486], ["O", 0.0962, 0.0776, 0.7219], ["Nb", 0.708, 0.5594, 0.9187], ["Nb", 0.3671, 0.0864, 0.4668], ["O", 0.4001, 0.7176, 0.4873], ["O", 0.3586, 0.9059, 0.9834], ["O", 0.7965, 0.3651, 0.5568], ["Nb", 0.7461, 0.4491, 0.5207], ["O", 0.9957, 0.4628, 0.563], ["O", 0.2445, 0.7728, 0.536], ["Nb", 0.1328, 0.675, 0.7402], ["Nb", 0.6522, 0.1954, 0.4727], ["O", 0.353, 0.3425, 0.8996], ["O", 0.1054, 0.561, 0.646], ["O", 0.9564, 0.3382, 0.8308], ["O", 0.1015, 0.3078, 0.6658], ["O", 0.6457, 0.6047, 0.3983], ["O", 0.4441, 0.7675, 0.9466], ["O", 0.1515, 0.9137, 0.9635], ["Nb", 0.0064, 0.5635, 0.9237], ["O", 0.9732, 0.5213, 0.4458], ["O", 0.307, 0.6388, 0.6207], ["O", 0.0649, 0.624, 0.5044], ["Nb", 0.0453, 0.662, 0.4573], ["Nb", 0.9812, 0.6009, 0.5465], ["O", 0.6875, 0.9491, 0.4399], ["O", 0.1189, 0.172, 0.8592], ["O", 0.236, 0.5737, 0.7606], ["Nb", 0.4764, 0.4371, 0.8565], ["O", 0.9582, 0.427, 0.9359], ["O", 0.4344, 0.0104, 0.4319], ["O", 0.8544, 0.5932, 0.9056], ["O", 0.8656, 0.3783, 0.4077], ["Nb", 0.2704, 0.649, 0.5717], ["O", 0.1352, 0.3507, 0.7963], ["O", 0.2622, 0.1645, 0.4403], ["O", 0.8397, 0.5722, 0.5259], ["O", 0.2564, 0.5217, 0.5552], ["Nb", 0.9227, 0.3675, 0.455], ["O", 0.1621, 0.5002, 0.9447], ["Nb", 0.0079, 0.7691, 0.6086], ["O", 0.4296, 0.6696, 0.5559], ["Nb", 0.3543, 0.4612, 0.4548], ["O", 0.0714, 0.7033, 0.6962], ["O", 0.9203, 0.1863, 0.684], ["O", 0.8833, 0.0003, 0.7391], ["O", 0.9898, 0.8071, 0.8141], ["O", 0.2164, 0.7152, 0.9701], ["Nb", 0.6586, 0.6039, 0.4487], ["O", 0.91, 0.7038, 0.5742], ["O", 0.8341, 0.7613, 0.7657], ["Nb", 0.4533, 0.21, 0.8966], ["O", 0.7063, 0.5643, 0.9646], ["Nb", 0.6188, 0.0927, 0.9463], ["O", 0.5158, 0.5208, 0.4423], ["O", 0.9151, 0.019, 0.4371], ["O", 0.8493, 0.3463, 0.9866], ["Nb", 0.1471, 0.3744, 0.7036], ["O", 0.071, 0.5048, 0.7104], ["O", 0.2759, 0.6589, 0.7039], ["O", 0.7243, 0.0986, 0.4976], ["Nb", 0.8485, 0.6112, 0.7569], ["O", 0.6085, 0.6809, 0.9121], ["O", 0.2131, 0.7628, 0.8368], ["O", 0.0394, 0.985, 0.7864], ["O", 0.4934, 0.5599, 0.7232], ["Nb", 0.9656, 0.5808, 0.6741], ["O", 0.0526, 0.1183, 0.4839], ["O", 0.2775, 0.1581, 0.506], ["O", 0.1692, 0.8047, 0.7636], ["Nb", 0.2273, 0.6443, 0.8632], ["Nb", 0.9176, 0.2882, 0.6463], ["O", 0.4078, 0.4761, 0.7724], ["O", 0.4979, 0.1635, 0.4786], ["Nb", 0.8899, 0.9095, 0.7797], ["O", 0.3085, 0.7154, 0.9043], ["O", 0.2647, 0.3799, 0.7428], ["Nb", 0.0357, 0.0433, 0.9576], ["O", 0.9441, 0.7641, 0.4602], ["O", 0.94, 0.9332, 0.9765], ["O", 0.327, 0.1289, 0.8829], ["Nb", 0.9682, 0.13, 0.7275], ["Nb", 0.5448, 0.5669, 0.7729], ["O", 0.0918, 0.29, 0.5279], ["O", 0.2874, 0.4525, 0.6848], ["O", 0.9214, 0.2513, 0.8984]]}, "definitions": "The barrier for holes is the channel's valence edge less the insulator's, and that for electrons is the insulator's conduction edge less the channel's. By our own rule, the glass's valence edge passes over one filled level for every 20 anions, which in oxides usually puts it 0.2 to 0.7 eV under the highest, and with nitrogen can put it further. Its conduction edge passes over up to as many empty levels that are spread over fewer than ten atoms.", "run_times": ["r²SCAN and HSE06 on the channel's crystal in our DFT code (8 atoms): 52 s on 16 vCPUs (AMD EPYC).", "melt, quench and vibrations of the glass with PET-MAD, 6 runs (98 atoms): 1,696 to 1,790 s each on 4 vCPUs (Intel Xeon).", "r²SCAN relaxation of the glass in our DFT code, 6 runs (98 atoms): 217 to 749 s each on 16 vCPUs (AMD EPYC, Intel Xeon).", "levels of the glass in our DFT code, once with HSE06 and twice with dielectric-dependent PBE0, 6 runs (98 atoms): 242 to 459 s each on 16 vCPUs (AMD EPYC).", "melt and quench of the insulator on the channel with PET-MAD, 10 runs (247 atoms): 518 to 1,305 s each on 16 vCPUs (AMD EPYC, Intel Xeon).", "r²SCAN relaxation of the stack in our DFT code, 10 runs (247 atoms): 388 to 984 s each on 16 vCPUs (AMD EPYC, Intel Xeon)."]}